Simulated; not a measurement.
{"formula": "BaLaGa", "space_group": "P4/nmm", "property": "orbital make-up of the electronic states", "method": {"name": "r²SCAN+rVV10, with Löwdin's projections of the states", "program": "our DFT code", "known_error": "In our tests on 61 crystals, our DFT code and VASP agreed within 0.05 eV on a centre and 1 point on a share nine times in ten, but another choice of orbitals often changes a share by 10 to 60% of itself, and typically moves a centre by 0.1 eV, or by 0.3 for an early metal's d and 0.7 for a metal's p."}, "notes": ["Our DFT code projects the states on free atoms' orbitals, made orthogonal by Löwdin's method, and our own script averages over energy, so counts and shares are approximate.", "A shell's centre is the mean energy of the middle 80% of its filled states, over all its element's atoms, and its marks are the means around their 10% and 90% points. Its count includes its share of the bonds, so a formally empty shell has one too.", "Energies are from the Fermi level, and states are counted down to −12 eV, or −17 for Ba 5p, La 5d, Ga 4s and Ga 4p. A shell may have gaps between its marks, so its centre is a mean and needn't be a level. Weight in a distant band can pull a mark far out, and the centre too.", "Densities of states are of both spins, and are converged to about 5%, except beside narrow peaks and in dips. Those at the Fermi level are averaged over about 0.1 eV, so beside a steep edge they take in its tail.", "The rest of the states lies in shells that aren't named, such as most elements' outer s, or in no orbital, as between the atoms. Most metals' empty p shells aren't projected on, so their neighbours' counts and shares take in part of that weight.", "The empty d shell of Ba is projected on for the shares, and not for the counts.", "The d shells of Ba and La are wide enough to take in part of the neighbours' states, so their weight in the filled states and at the Fermi level can be too high.", "The f shell of La is empty in the free atom, so its count is mixed in from other states, and its weight in the filled states and at the Fermi level depends much on the projection.", "These states are calculated without spin–orbit coupling, which would split Ba 5p.", "The remaining notes are on the crystal's structure and ground state.", "r²SCAN+rVV10 can give a metal moments that are too large, or that the real one lacks, and can choose the wrong order."], "caution": "The crystal's structure or ground state is in some doubt; see the notes after the results.", "values": {"filled_shells": {"Ba 5p": {"electrons_per_atom": 5.9, "centre_eV": -14.32, "lower_mark_eV": -14.7, "upper_mark_eV": -14.1}, "La 5d": {"electrons_per_atom": 2.3, "centre_eV": -1.53, "lower_mark_eV": -5.2, "upper_mark_eV": -0.3}, "La 4f": {"electrons_per_atom": 0.1, "centre_eV": -0.78, "lower_mark_eV": -2.9, "upper_mark_eV": -0.1}, "Ga 4s": {"electrons_per_atom": 1.4, "centre_eV": -5.74, "lower_mark_eV": -6.2, "upper_mark_eV": -4.4}, "Ga 4p": {"electrons_per_atom": 2.4, "centre_eV": -1.25, "lower_mark_eV": -3.0, "upper_mark_eV": -0.3}}, "states_at_the_fermi_level_per_eV_per_atom": 0.82, "mean_states_per_eV_per_atom_in_ranges_from_the_fermi_level": {"−1.5 to 0 eV": 0.89, "−0.3 to 0 eV": 0.84, "0 to 0.3 eV": 0.93, "0 to 1.5 eV": 1.06}, "shares_at_the_fermi_level_percent": {"La 5d": 34, "Ba 5d": 26, "Ga 4p": 23, "La 4f": 5, "Ga 4s": 1, "the rest": 12}, "states_at_the_fermi_level_per_eV_per_atom_of_its_element": {"Ba 5d": 0.65, "La 5d": 0.83, "La 4f": 0.11, "Ga 4s": 0.024, "Ga 4p": 0.56}}, "structure": {"origin_choice": 2, "cell": {"a": 4.043, "c": 13.239}, "sites": [["Ba", "2c", 0.25, 0.25, 0.1485], ["La", "2c", 0.25, 0.25, 0.4114], ["Ga", "2c", 0.25, 0.25, 0.6932]], "relaxed_in": "r²SCAN+rVV10", "starting_structure": "a calculated one from the Alexandria database"}, "ground_state": {"method": "r²SCAN+rVV10", "program": "our DFT code", "energy_above_hull_meV_per_atom": 63, "magnetic_order": "antiferromagnetic", "kind_of_order_is_decided_in_this_method": false}, "notes_on_the_results": {"notes": ["Within 1.5 eV of the Fermi level the density of states, per eV and atom and averaged over about 0.1 eV, is highest (1.73) at the upper end of that range. Within 1.5 eV of the Fermi level it is lowest (0.74) at −0.30 eV.", "The remaining notes are on the crystal's structure and ground state.", "The crystal's relaxation began in space group Pmmn with 6 atoms in the primitive cell, and ended within 0.03 Å of the higher symmetry of space group P4/nmm.", "The magnetic order is undecided, since the lowest states are too close to rank with confidence."]}, "run_times": {"this_property": ["Our DFT code, r²SCAN+rVV10 single point with density of states, 8 runs (12 atoms, 768-point k-mesh for the density of states, spin-polarised): from 2.2 min (243 k-points) to 6.6 min (507 k-points) on 16 vCPUs (Intel Xeon), summing to 31 min.", "Of these, the runs added for the analysis of the shells (methods run: r²SCAN+rVV10) used 3.6 vCPU-hours.", "Of these, the runs added for the analysis of the Fermi level (methods run: r²SCAN+rVV10) used 4.7 vCPU-hours.", "A calculation may also rest on runs that weren't added for it."]}}